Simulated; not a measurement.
{"title": "Diffusion of Zr through Mo₂C, by Mo vacancies", "series": ["Guests in Mo₂C, on the Mo site", "Zr in conducting carbides, on a metal's site"], "method": "Plane-wave PAW DFT in our DFT code, in a neutral periodic cell of the ideal crystal, of fixed size, at 0 K, with no zero-point energy or spin–orbit coupling. The learned potential PET-OMat-S 1.0 proposed starting structures, and gives none of the values. r²SCAN relaxed them with quicker settings: a 2×2×2 k-mesh, a smearing of 0.2 eV, coarser grids, larger cores for a host's late metals, and plane waves that fade out around 390 eV. r²SCAN's energies are single points at those structures, on a 6×6×5 mesh (interpolated from a coarser one) with that cutoff at 450 eV and a search for lower electronic and magnetic states, and are extrapolated from a smearing of 0.1 eV to none. PBEsol, RPBE and optB86b-vdW gave single points on the coarse mesh, with spin only where r²SCAN has moments and with those structures stretched to each one's own lattice, and take r²SCAN's correction for the mesh.", "search": "The potential found 54 forms and tried 135 paths between them. r²SCAN then made 26 relaxations, screened the saddles that could matter by single points, and made 23 climbing-image elastic bands, from bent starts. No saddle's vibrations were calculated. The search allows one vacancy, within 5.6 Å of the guest, and at most one host atom on a wrong site, so it leaves out clusters of vacancies. This is diffusion through the perfect lattice, while in a real film grain boundaries are often much faster.", "definitions": "The migration barrier is the highest saddle of the lowest path found on which the guest can travel without end, over the defect's lowest form. The pair has to travel as a whole, so the vacancy must also get round the guest, or leave it and come back. A binding energy is positive where the two attract. The activation energies are the highest saddle over the lone guest on its site, with and without the cost of making the vacancy, and hold at low temperature while few guests are paired. But where a vacancy costs less than the binding energy, most guests on these sites are paired in equilibrium, so the one with equilibrium vacancies counts from the pair, and equals the migration barrier. Clusters aren't allowed for. A guest that prefers another sort of site has to pay that difference too. A removed host atom goes to a reservoir at either of two limits. Each is where the host meets that pure element (body-centred cubic Mo; diamond) or, if that comes first, where the other element's vacancies cost nothing. Each method has its own limits, which are named as in r²SCAN. These are outer bounds, which ignore antisites, the host's other compounds and any that the guest would form. A relaxation volume is by how much the defect would swell the crystal at a fixed shape (which the bulk modulus also assumes), and directions are on the conventional cell's three axes.", "known_errors": "Against measurements, the main method's activation energies with equilibrium vacancies, taken at a pure element's chemical potential or midway between the two and not at these records' narrower limits, were 51% off on average (2.25 eV, and at worst 101% too high, for Mo in MoSi₂) for 10 cases in TiC, ZrC, NbC, NiAl, MoSi₂, TiSi₂, CoSi₂ and TiN, and 9 were too high. That misses our mark for the values. The other functionals erred alike. The cell's size and the search's limits explain a part. The rest, which wasn't tested, is probably that real samples are off stoichiometry, and diffuse by clusters of defects or along boundaries. So diffusion in a real film may be many decades faster. The barrier wasn't checked apart from the other terms. In tests, a final mesh 1.6 times as dense moved 9 barriers by 0.01 eV on average (0.4% of their size, and 0.03 eV at most), and 21 vacancies' formation energies by 0.03 eV on average (1.4% of their size, and 0.13 eV at most). Cells of twice the size moved 14 barriers by 0.09 eV on average (3.0% of their size, and 0.39 eV at most), and 12 vacancies' formation energies by 0.07 eV on average (2.3% of their size, and 0.29 eV at most). VASP in our DFT code's place moved 7 barriers by 0.01 eV on average (0.3% of their size, and 0.02 eV at most), and 4 vacancies' formation energies by 0.01 eV on average (0.3% of their size, and 0.02 eV at most). The search can miss a lower path or form. Of 53 routes that a test searched again, twice as hard and with other potentials, 4 ended with a saddle or a resting form over 0.1 eV lower, and 2 with one that much higher, by up to 23% of the barrier. Binding energies are less sure in proportion. The denser mesh moved 7 of them by 0.03 eV on average (9% of their size, and 0.06 eV at most), and the larger cells moved 10 by 0.04 eV (10%, and 0.14 eV at most).", "host": {"name": "Mo₂C", "structure": "anti-α-PbO₂ type", "space_group": "Pbcn (60)", "r²SCAN lattice constants, Å": [4.725, 6.052, 5.209], "r²SCAN bulk modulus, GPa": 308, "supercell": "144 sites, at least 12.05 Å from their images", "formation energy, eV per atom": {"r²SCAN": -0.17, "PBEsol": -0.2, "RPBE": -0.18, "optB86b-vdW": -0.19}, "r²SCAN mean Bader charges, e": {"Mo": 0.8, "C": -1.61}, "r²SCAN chemical potentials, in eV from the pure elements'": {"Mo-rich": {"Mo": 0.0, "C": -0.51}, "C-rich": {"Mo": -0.25, "C": 0.0}}}, "values": {"migration barrier, eV": {"r²SCAN": 2.6, "PBEsol": 2.72, "RPBE": 2.59, "optB86b-vdW": 2.59}, "vacancy's formation energy, eV": {"against pure Mo": {"r²SCAN": 2.52, "PBEsol": 2.93, "RPBE": 2.46, "optB86b-vdW": 2.77}, "Mo-rich": {"r²SCAN": 2.52, "PBEsol": 2.93, "RPBE": 2.46, "optB86b-vdW": 2.77}, "C-rich": {"r²SCAN": 2.27, "PBEsol": 2.63, "RPBE": 2.19, "optB86b-vdW": 2.49}}, "activation energy with equilibrium vacancies, eV": {"Mo-rich": {"r²SCAN": 5.07, "PBEsol": 5.6, "RPBE": 5.0, "optB86b-vdW": 5.31}, "C-rich": {"r²SCAN": 4.81, "PBEsol": 5.3, "RPBE": 4.73, "optB86b-vdW": 5.03}}, "binding energy of the lowest pair, eV": {"r²SCAN": 0.06, "PBEsol": 0.05, "RPBE": 0.05, "optB86b-vdW": 0.05}, "activation energy at a fixed concentration of vacancies, eV": {"r²SCAN": 2.54, "PBEsol": 2.68, "RPBE": 2.54, "optB86b-vdW": 2.54}, "r²SCAN binding energy of a pair 5.2 Å apart, partly with the quicker settings, eV": 0.0, "the path's highest hop that moves the guest": {"in which": "the guest moves 2.74 Å", "its top over the lowest pair, eV": {"r²SCAN": 1.63, "PBEsol": 1.73, "RPBE": 1.66, "optB86b-vdW": 1.67}}, "directions": "That barrier is for travel within the (0 1 0) plane or any equivalent. A vacancy that goes further than 5.6 Å from the guest wasn't tried, and might open more directions at that barrier.", "migration barrier in all three dimensions (an upper bound), eV": {"r²SCAN": 2.67, "PBEsol": 2.79, "RPBE": 2.64, "optB86b-vdW": 2.68}, "agreement": "r²SCAN, PBEsol, RPBE and optB86b-vdW put the migration barrier from 2.59 to 2.72 eV, a spread of 5% of r²SCAN's value."}, "rates": {"about": "Each is log₁₀ of a rate in s⁻¹, as ν exp(−E/kT) with that functional's energy. ν is 3.8 THz, the frequency in a sine-shaped well of the limiting hop's r²SCAN height, length and mass. That leaves out the entropy and the number of equivalent hops, which can add two or more decades, and an error of 0.1 eV is 0.75 decades at 400 °C.", "one pair's passages over the highest saddle": {"100 °C": {"r²SCAN": -22.5, "PBEsol": -24.2, "RPBE": -22.4, "optB86b-vdW": -22.4}, "400 °C": {"r²SCAN": -6.9, "PBEsol": -7.8, "RPBE": -6.8, "optB86b-vdW": -6.8}, "800 °C": {"r²SCAN": 0.4, "PBEsol": -0.2, "RPBE": 0.4, "optB86b-vdW": 0.4}}}, "the lowest form, in r²SCAN": {"form": "The guest is on a site of Mo, 0.17 Å from its centre. Empty site: Mo (2.8 Å from the guest).", "guest's nearest atoms' distances, Å": {"C": [2.19, 2.23, 2.25]}, "guest's Bader charge, e": 1.64, "guest's Bader volume, Å³": 12.8, "guest's moment, μB": 0.0, "relaxation volume, Å³": 1.1, "atoms around the guest (x y z from it, Å)": "C 1.14 -1.63 -0.91; C -1.41 1.50 -0.85; C -1.35 -0.04 1.80; Mo 2.27 1.48 0.94; Mo 2.25 -1.66 0.84; Mo -0.16 -1.63 -2.51; Mo -0.21 3.02 0.06; Mo -0.29 1.51 -2.62; Mo -0.14 1.45 2.70; Mo -2.55 1.45 0.90; Mo -2.51 -1.58 0.91; Mo -2.59 -0.01 -1.73; Mo -0.16 -3.11 0.06; Mo -0.21 -1.61 2.68"}, "the highest saddle, in r²SCAN": {"on a hop in which": "an atom of Mo moves 2.91 Å", "that atom's nearest atoms' distances, Å": {"C": [2.04, 2.23, 2.39, 2.46], "Mo": [2.56, 2.61]}, "guest's nearest atoms' distances, Å": {"C": [2.2, 2.21, 2.23]}, "guest's Bader charge, e": 1.6, "guest's Bader volume, Å³": 12.1, "guest's moment, μB": 0.0, "relaxation volume, Å³": 2.3, "atoms around the guest (x y z from it, Å)": "C -1.12 -0.11 1.89; C -1.30 1.56 -0.87; C 1.17 -1.63 -0.96; Mo 2.31 1.50 0.92; Mo 2.31 -0.01 -1.78; Mo 1.19 -0.63 2.59; Mo -2.38 -1.51 0.93; Mo -2.44 1.49 0.90; Mo -2.48 0.05 -1.74; Mo -0.09 1.53 -2.62; Mo -0.07 -1.57 -2.63; Mo -0.02 -3.07 0.03; Mo 2.48 -1.68 0.64; Mo -0.11 3.08 0.05; Mo -0.15 1.61 2.64"}, "path": {"about": "Energies here are r²SCAN's with the quicker settings, over form A, which is the lowest with the final ones. These hops can be repeated without end, and each round advances the guest by 2.36 Å along [1 0 0] on average.", "forms": {"A": {"energy, eV": 0.0, "form": "The guest is on a site of Mo, 0.17 Å from its centre. Empty site: Mo (2.8 Å from the guest)."}, "B": {"energy, eV": 0.01, "form": "The guest is on a site of Mo, 0.1 Å from its centre. Empty site: Mo (2.9 Å from the guest)."}, "C": {"energy, eV": 0.05, "form": "The guest is on a site of Mo, 0.06 Å from its centre. Empty site: Mo (5.2 Å from the guest)."}, "D": {"energy, eV": 0.12, "form": "The guest is on a site of Mo, 0.06 Å from its centre. Empty site: Mo (5.5 Å from the guest)."}, "E": {"energy, eV": 0.02, "form": "The guest is on a site of Mo, 0.13 Å from its centre. Empty site: Mo (2.8 Å from the guest)."}, "F": {"energy, eV": 0.01, "form": "The guest is on a site of Mo, 0.07 Å from its centre. Empty site: Mo (5.5 Å from the guest)."}, "G": {"energy, eV": 0.1, "form": "The guest is on a site of Mo, 0.05 Å from its centre. Empty site: Mo (4.1 Å from the guest)."}, "H": {"energy, eV": 0.11, "form": "The guest is on a site of Mo, 0.08 Å from its centre. Empty site: Mo (3.0 Å from the guest)."}, "I": {"energy, eV": 0.05, "form": "The guest is on a site of Mo, 0.09 Å from its centre. Empty site: Mo (2.9 Å from the guest)."}}, "hops": [{"from": "B", "to": "C", "in which": "an atom of Mo moves 2.85 Å", "top, eV": 2.35}, {"from": "C", "to": "D", "in which": "an atom of Mo moves 2.91 Å", "top, eV": 2.51}, {"from": "D", "to": "E", "in which": "an atom of Mo moves 3.03 Å", "top, eV": 2.55}, {"from": "E", "to": "F", "in which": "an atom of Mo moves 2.79 Å", "top, eV": 2.42}, {"from": "F", "to": "G", "in which": "an atom of Mo moves 2.92 Å", "top, eV": 2.47}, {"from": "G", "to": "H", "in which": "an atom of Mo moves 2.91 Å", "top, eV": 2.56}, {"from": "H", "to": "I", "in which": "an atom of Mo moves 2.81 Å", "top, eV": 2.52}, {"from": "I", "to": "E", "in which": "the guest moves 2.74 Å", "top, eV": 1.6}, {"from": "E", "to": "D", "in which": "an atom of Mo moves 3.03 Å", "top, eV": 2.55}, {"from": "D", "to": "C", "in which": "an atom of Mo moves 2.91 Å", "top, eV": 2.51}, {"from": "C", "to": "B", "in which": "an atom of Mo moves 2.85 Å", "top, eV": 2.35}]}, "run_times": ["r²SCAN relaxation of the perfect supercell, in our DFT code (144 atoms): 133 s on 16 vCPUs (AMD EPYC).", "r²SCAN single points at the full cutoff, on the fine mesh with a search for lower electronic states, and on the coarse mesh, in our DFT code, 2 runs (143 to 144 atoms): 696 to 727 s each on 32 vCPUs (AMD EPYC).", "single points in PBEsol, RPBE, optB86b-vdW, in our DFT code, 2 runs (143 to 144 atoms): 348 to 395 s each on 8 vCPUs (AMD EPYC).", "relaxations of a reference crystal or molecule in each functional, in our DFT code, 8 runs (1 to 12 atoms): 5 to 66 s each on 8 vCPUs (AMD EPYC, Intel Xeon).", "a search for forms and paths with the learned potential PET-OMat-S 1.0, which only proposes structures (143 atoms): 1,453 s on 8 vCPUs (AMD EPYC).", "a stretch of the search for the lowest path, which is many r²SCAN relaxations and elastic bands, in our DFT code (143 atoms): 691 s on one H100.", "r²SCAN single points at the full cutoff, on the fine mesh with a search for lower electronic states, and on the coarse mesh, in our DFT code, 11 runs (143 to 144 atoms): 41 to 63 s each on one H100.", "single points in PBEsol, RPBE, optB86b-vdW, in our DFT code, 2 runs (143 to 144 atoms): 18 to 69 s each on one H100.", "a search for single sites' forms with the learned potential PET-OMat-S 1.0, which only proposes structures, 2 runs (143 to 144 atoms): 71 to 343 s each on 4 vCPUs (AMD EPYC, Intel Xeon).", "r²SCAN relaxations of one site, in our DFT code, 2 runs (143 to 144 atoms): 155 to 1,645 s each on 8 vCPUs (AMD EPYC, AMD EPYC 9755)."]}